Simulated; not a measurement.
{"material": "Ti₃Ir on AlN(10-10)", "family": "contacts to nitride semiconductors", "design": {"semiconductor": "AlN", "face": "(10-10)", "contact": "Ti3Ir"}, "name": "Ti₃Ir on AlN(10-10)", "semiconductor": "AlN", "semiconductor_face": "(10-10)", "contact": "Ti3Ir", "contact_structure": "relaxed from COD 1537950", "contact_space_group": "Pm-3n", "spin": "none, so any magnetic order is left out", "terminating_element": null, "segregated_element": null, "method": "Periodic cells of alternating semiconductor and contact, each with two interfaces and its own orientation of the contact, which takes the strain. The learned potential PET-MAD chose each cell's endings and arrangement. Our DFT code then relaxed all but the semiconductor's middle in r²SCAN (PAW, 480 eV). A barrier joins r²SCAN's Fermi level to the bulk's HSE06 band edges through the electrostatic potential in that middle, with spin–orbit coupling in the valence edge. It and the interface energy are means of the cell's two interfaces. The interface energy is against the bulk semiconductor and the strained contact, whose strain energy is the learned potential's, at the chemical potentials given, which are in the middle of any range that is left free, and against the pure element for any added atoms. That with no reservoir has each cell at the potentials that favour it least, of those that the two crystals allow. A relaxation has settled once its forces are under 0.12 eV/Å and the next step promises under 0.03 eV, or once they are under 0.35 eV/Å and two steps have gained under 0.03 eV.", "check_against_measurements": {"summary": "This method failed its comparison with measurements on such contacts. Against published electron barriers of 13 contacts on GaN and AlN, it was 1.16 eV off (root mean square), though studies of n-type and p-type layers differ by more than that among themselves. Within one study, the difference between two contacts was 1.00 eV off, which is worse than the 0.42 eV of predicting none. AlGaN₂, BN, most compounds and interface energies are unchecked. That comparison came before the search was made to favour stoichiometric faces, and a rerun of most of its cases was still worse than predicting none. The calculated gaps of GaN and AlN are 3.15 and 5.61 eV, against a measured 3.43 (Liu et al., MRS Proceedings) and 6.02 (Physical Review B 82, 075208, 2010). So these values are this method's, and aren't known to be a real contact's.", "properties": {}}, "notes": ["with one cell, the barrier is that of the arrangement found, and another search could give a different one", "every interface is clean and at 0 K; the search lets the outer 3 to 4 Å of each crystal mix, which for a reactive metal can take up most or all of the contact, as that may be only 11 Å thick", "the search is short and can miss the lowest arrangement, and the barriers have no image lowering or band bending", "the k-mesh is shifted to leave out the zone's centre, so states at a band's very edge aren't sampled; a negative barrier means that the Fermi level lies in the band, and its size is rough", "VASP supplied the band edges' small steps from the k-mesh to the true extrema, and the spin–orbit shift", "in choosing the cells, any more or less N than a stoichiometric face has was priced at whichever end of the semiconductor's range of chemical potentials favours it least"], "electron_barrier_eV": 2.82, "hole_barrier_eV": 2.78, "hse06_band_gap_eV": 5.61, "interface_energy_J_per_m2": 0.95, "interface_energy_with_no_reservoir_J_per_m2": 1.45, "values_are": "means over the cells", "cells_without_a_result": 0, "barrier_standard_error_eV": 0.27, "barrier_standard_error_is": "from the 0.27 eV by which such a contact's cells usually scatter", "chemical_potentials_against_the_elements_eV": {"Al": -1.63, "N": -1.63, "Ti": -0.41, "Ir": -1.24}, "cells": [{"contact_face": "(100)", "contact_strains_percent": [-0.4, -6.7], "area_angstrom2": 46.3, "formula": "Al53Ir10N54Ti27", "electron_barrier_eV": 2.82, "hole_barrier_eV": 2.78, "interface_energy_J_per_m2": 0.95, "rough_electron_barriers_at_the_semiconductors_upper_and_lower_faces_from_the_field_in_its_middle_eV": [2.69, 2.96], "k_mesh": [6, 4, 1], "largest_force_eV_per_angstrom": 0.093, "relaxation_settled": true, "thickest_mixed_layer_angstrom": 0.0, "contact_atoms": 37, "contact_atoms_over_3.6_angstrom_from_the_semiconductors": 23, "structure_from_the_learned_potential": {"lattice_angstrom": [[0.0, 4.974, 0.0], [-9.318, 0.0, 0.0], [-3.529, 2.469, 37.038]], "species": ["Ti", "Ti", "Ir", "Ti", "Ti", "Ir", "Ti", "Ti", "Ir", "Ir", "Ti", "Ti", "Ti", "Al", "N", "Al", "Al", "N", "N", "Al", "N", "N", "Al", "Al", "N", "N", "Al", "N", "Al", "N", "Al", "N", "N", "N", "Al", "Al", "Al", "Al", "N", "Al", "N", "Al", "N", "Al", "N", "Al", "N", "Al", "N", "Al", "N", "Al", "N", "Al", "N", "Al", "N", "Al", "N", "Al", "N", "Al", "N", "Al", "N", "Al", "N", "Al", "N", "Al", "N", "Al", "N", "Al", "N", "Al", "N", "Al", "N", "Al", "N", "Al", "N", "Al", "N", "Al", "N", "Al", "N", "Al", "N", "Al", "N", "Al", "N", "Al", "N", "Al", "Al", "Al", "N", "N", "N", "Al", "Al", "N", "Al", "N", "N", "Al", "N", "N", "Al", "Al", "N", "N", "N", "Al", "Al", "N", "Ti", "Ti", "Ti", "Ti", "Ir", "Ir", "Ti", "Ti", "Ir", "Ir", "Ti", "Ti", "Ti", "Ti", "Ti", "Ti", "Ti", "Ti", "Ti", "Ti", "Ir", "Ir", "Ti", "Ti"], "cartesian_positions_angstrom": [[-3.448, 1.684, -16.022], [-3.446, 4.182, -16.016], [-5.756, 2.919, -15.919], [-8.105, 1.672, -15.816], [-8.112, 4.173, -15.797], [-1.142, 2.93, -15.778], [-5.765, 0.364, -14.551], [-1.179, 0.402, -14.312], [-3.537, 0.472, -13.624], [-8.021, 0.52, -13.424], [-6.42, 2.854, -13.217], [-3.058, 2.93, -13.132], [-9.243, 2.895, -13.102], [-6.245, 0.058, -11.299], [-6.207, 3.106, -11.268], [-9.292, 5.03, -11.206], [-3.116, 0.059, -11.196], [-3.089, 3.102, -11.193], [-0.012, 3.112, -11.175], [-4.667, 2.498, -10.338], [-4.694, 0.608, -10.326], [-1.542, 0.609, -10.312], [-7.754, 2.499, -10.317], [-1.552, 2.494, -10.292], [-7.749, 0.615, -10.278], [-4.664, 3.086, -8.552], [-4.674, 4.984, -8.517], [-7.76, 3.087, -8.535], [-1.55, 4.983, -8.501], [-1.554, 3.088, -8.522], [-7.758, 4.981, -8.489], [-3.113, 0.599, -7.638], [-9.318, 0.599, -7.622], [-6.21, 0.601, -7.614], [-3.113, 2.499, -7.623], [-6.209, 2.498, -7.62], [-9.315, 2.498, -7.616], [-6.21, 0.012, -5.817], [-6.211, 3.087, -5.838], [-3.108, 0.014, -5.826], [-3.108, 3.088, -5.84], [0.0, 0.013, -5.818], [0.001, 3.088, -5.836], [-7.765, 2.501, -4.931], [-7.765, 0.602, -4.931], [-4.659, 2.501, -4.931], [-4.659, 0.602, -4.931], [-1.553, 2.501, -4.931], [-1.553, 0.602, -4.931], [-4.659, 0.014, -3.138], [-4.659, 3.089, -3.138], [-1.553, 0.014, -3.138], [-1.553, 3.089, -3.138], [-7.765, 0.014, -3.138], [-7.765, 3.089, -3.138], [-6.212, 2.501, -2.242], [-6.212, 0.602, -2.242], [-3.106, 2.501, -2.242], [-3.106, 0.602, -2.242], [0.0, 2.501, -2.242], [0.0, 0.602, -2.242], [-3.106, 0.014, -0.448], [-3.106, 3.089, -0.448], [0.0, 0.014, -0.448], [0.0, 3.089, -0.448], [-6.212, 0.014, -0.448], [-6.212, 3.089, -0.448], [-4.659, 2.501, 0.448], [-4.659, 0.602, 0.448], [-1.553, 2.501, 0.448], [-1.553, 0.602, 0.448], [-7.765, 2.501, 0.448], [-7.765, 0.602, 0.448], [-1.553, 0.014, 2.242], [-1.553, 3.089, 2.242], [-7.765, 0.014, 2.242], [-7.765, 3.089, 2.242], [-4.659, 0.014, 2.242], [-4.659, 3.089, 2.242], [-3.106, 2.501, 3.138], [-3.106, 0.602, 3.138], [0.0, 2.501, 3.138], [0.0, 0.602, 3.138], [-6.212, 2.501, 3.138], [-6.212, 0.602, 3.138], [0.0, 0.014, 4.931], [0.0, 3.089, 4.931], [-6.212, 0.014, 4.931], [-6.212, 3.089, 4.931], [-3.106, 0.014, 4.931], [-3.106, 3.089, 4.931], [-1.553, 2.501, 5.821], [-1.556, 0.603, 5.841], [-7.764, 2.501, 5.821], [-7.762, 0.603, 5.841], [-4.659, 2.499, 5.811], [-4.659, 0.602, 5.841], [-4.658, 4.982, 7.618], [-7.761, 4.986, 7.62], [-1.555, 4.986, 7.62], [-4.658, 3.087, 7.612], [-1.556, 3.087, 7.632], [-7.76, 3.087, 7.632], [-6.2, 2.494, 8.491], [-3.115, 2.494, 8.491], [-9.318, 0.602, 8.522], [-9.317, 2.497, 8.507], [-6.203, 0.598, 8.549], [-3.114, 0.598, 8.549], [-9.317, 4.99, 10.293], [-6.187, 3.106, 10.291], [-3.129, 3.105, 10.292], [-3.106, 5.008, 10.338], [-6.208, 5.009, 10.337], [-9.317, 3.103, 10.318], [-1.536, 0.631, 11.178], [-7.78, 0.631, 11.176], [-7.758, 2.558, 11.229], [-1.557, 2.558, 11.23], [-4.657, 0.598, 11.331], [-4.66, 2.582, 11.438], [-1.591, 0.446, 13.124], [-7.729, 0.447, 13.121], [-4.655, 0.229, 13.372], [-2.408, 2.989, 13.565], [-6.885, 2.982, 13.561], [0.008, 2.924, 14.32], [-4.645, 2.746, 14.616], [-4.642, 0.401, 16.032], [0.006, 0.427, 15.806], [-2.335, 4.148, 15.958], [-6.959, 4.15, 15.936], [-2.304, 1.677, 15.956], [-6.991, 1.676, 15.931], [-4.642, 2.919, 17.3], [0.005, 2.917, 17.154], [-3.474, 0.423, 18.617], [-8.159, 0.423, 18.463], [-5.801, 0.424, 18.546], [-1.15, 0.423, 18.542], [-2.312, 2.906, 18.564], [-6.987, 2.908, 18.507], [-4.61, 2.913, 19.924], [-0.023, 2.916, 19.799]]}, "structure_relaxed_in_r2scan": {"lattice_angstrom": [[0.0, 4.974, 0.0], [-9.318, 0.0, 0.0], [-3.598, 2.43, 36.983]], "species": ["Ti", "Ti", "Ir", "Ti", "Ti", "Ir", "Ti", "Ti", "Ir", "Ir", "Ti", "Ti", "Ti", "Al", "N", "Al", "Al", "N", "N", "Al", "N", "N", "Al", "Al", "N", "N", "Al", "N", "Al", "N", "Al", "N", "N", "N", "Al", "Al", "Al", "Al", "N", "Al", "N", "Al", "N", "Al", "N", "Al", "N", "Al", "N", "Al", "N", "Al", "N", "Al", "N", "Al", "N", "Al", "N", "Al", "N", "Al", "N", "Al", "N", "Al", "N", "Al", "N", "Al", "N", "Al", "N", "Al", "N", "Al", "N", "Al", "N", "Al", "N", "Al", "N", "Al", "N", "Al", "N", "Al", "N", "Al", "N", "Al", "N", "Al", "N", "Al", "N", "Al", "Al", "Al", "N", "N", "N", "Al", "Al", "N", "Al", "N", "N", "Al", "N", "N", "Al", "Al", "N", "N", "N", "Al", "Al", "N", "Ti", "Ti", "Ti", "Ti", "Ir", "Ir", "Ti", "Ti", "Ir", "Ir", "Ti", "Ti", "Ti", "Ti", "Ti", "Ti", "Ti", "Ti", "Ti", "Ti", "Ir", "Ir", "Ti", "Ti"], "cartesian_positions_angstrom": [[-3.372, 1.743, -16.09], [-3.341, 4.225, -16.089], [-5.668, 2.982, -15.843], [-8.012, 1.725, -15.738], [-8.021, 4.246, -15.735], [-1.054, 2.999, -15.736], [-5.672, 0.376, -14.486], [-1.087, 0.45, -14.341], [-3.408, 0.49, -13.661], [-7.942, 0.608, -13.382], [-6.409, 2.864, -13.195], [-3.016, 2.929, -13.171], [-9.231, 2.914, -13.109], [-6.264, 0.06, -11.291], [-6.218, 3.111, -11.23], [-9.3, 5.039, -11.226], [-3.127, 0.062, -11.223], [-3.1, 3.11, -11.209], [-0.02, 3.118, -11.173], [-4.672, 2.502, -10.355], [-4.702, 0.615, -10.325], [-1.556, 0.616, -10.311], [-7.763, 2.502, -10.322], [-1.565, 2.5, -10.315], [-7.767, 0.623, -10.257], [-4.665, 3.088, -8.543], [-4.678, 4.987, -8.536], [-7.766, 3.09, -8.518], [-1.556, 4.986, -8.522], [-1.559, 3.089, -8.52], [-7.766, 4.983, -8.496], [-3.117, 0.6, -7.633], [-9.327, 0.601, -7.613], [-6.213, 0.601, -7.61], [-3.116, 2.501, -7.634], [-6.211, 2.499, -7.63], [-9.321, 2.499, -7.626], [-6.21, 0.013, -5.827], [-6.211, 3.088, -5.829], [-3.108, 0.015, -5.837], [-3.108, 3.087, -5.832], [-0.002, 0.013, -5.827], [-0.0, 3.088, -5.827], [-7.765, 2.501, -4.931], [-7.765, 0.602, -4.931], [-4.659, 2.501, -4.931], [-4.659, 0.602, -4.931], [-1.553, 2.501, -4.931], [-1.553, 0.602, -4.931], [-4.659, 0.014, -3.138], [-4.659, 3.089, -3.138], [-1.553, 0.014, -3.138], [-1.553, 3.089, -3.138], [-7.765, 0.014, -3.138], [-7.765, 3.089, -3.138], [-6.212, 2.501, -2.242], [-6.212, 0.602, -2.242], [-3.106, 2.501, -2.242], [-3.106, 0.602, -2.242], [0.0, 2.501, -2.242], [0.0, 0.602, -2.242], [-3.106, 0.014, -0.448], [-3.106, 3.089, -0.448], [0.0, 0.014, -0.448], [0.0, 3.089, -0.448], [-6.212, 0.014, -0.448], [-6.212, 3.089, -0.448], [-4.659, 2.501, 0.448], [-4.659, 0.602, 0.448], [-1.553, 2.501, 0.448], [-1.553, 0.602, 0.448], [-7.765, 2.501, 0.448], [-7.765, 0.602, 0.448], [-1.553, 0.014, 2.242], [-1.553, 3.089, 2.242], [-7.765, 0.014, 2.242], [-7.765, 3.089, 2.242], [-4.659, 0.014, 2.242], [-4.659, 3.089, 2.242], [-3.106, 2.501, 3.138], [-3.106, 0.602, 3.138], [0.0, 2.501, 3.138], [0.0, 0.602, 3.138], [-6.212, 2.501, 3.138], [-6.212, 0.602, 3.138], [0.0, 0.014, 4.931], [0.0, 3.089, 4.931], [-6.212, 0.014, 4.931], [-6.212, 3.089, 4.931], [-3.106, 0.014, 4.931], [-3.106, 3.089, 4.931], [-1.553, 2.5, 5.831], [-1.555, 0.6, 5.833], [-7.766, 2.5, 5.831], [-7.764, 0.6, 5.833], [-4.659, 2.499, 5.822], [-4.659, 0.601, 5.832], [-4.661, 4.983, 7.63], [-7.765, 4.984, 7.632], [-1.558, 4.985, 7.632], [-4.66, 3.087, 7.608], [-1.557, 3.085, 7.626], [-7.766, 3.084, 7.625], [-6.203, 2.493, 8.507], [-3.119, 2.495, 8.511], [-9.321, 0.601, 8.52], [-9.321, 2.498, 8.529], [-6.209, 0.599, 8.534], [-3.113, 0.6, 8.537], [-9.326, 4.989, 10.318], [-6.203, 3.106, 10.282], [-3.122, 3.108, 10.288], [-3.11, 5.006, 10.347], [-6.218, 5.004, 10.344], [-9.323, 3.105, 10.319], [-1.544, 0.632, 11.188], [-7.787, 0.631, 11.178], [-7.76, 2.556, 11.245], [-1.567, 2.558, 11.249], [-4.665, 0.623, 11.262], [-4.665, 2.589, 11.435], [-1.634, 0.422, 13.141], [-7.705, 0.408, 13.124], [-4.693, 0.262, 13.304], [-2.339, 2.996, 13.577], [-6.888, 2.996, 13.54], [0.036, 2.928, 14.393], [-4.606, 2.77, 14.483], [-4.614, 0.43, 15.941], [0.026, 0.46, 15.795], [-2.305, 4.178, 15.997], [-6.922, 4.162, 15.929], [-2.264, 1.69, 16.007], [-6.98, 1.7, 15.922], [-4.614, 2.946, 17.222], [0.038, 2.962, 17.168], [-3.437, 0.45, 18.643], [-8.14, 0.46, 18.401], [-5.766, 0.448, 18.454], [-1.145, 0.454, 18.596], [-2.296, 2.938, 18.564], [-6.96, 2.938, 18.46], [-4.543, 2.957, 19.887], [-0.044, 2.96, 19.828]]}}], "notes_on_the_results": {"notes": ["the search could add or remove atoms at the chemical potentials given, as if from a reservoir, and the interface energy includes what that gained; had the two crystals been their only source, with pure elements left over, the same cells would give 1.45 J/m², or less if those elements reacted in turn"]}, "run_times": ["structure search with the learned potential PET-MAD (144 atoms): 606 s on 16 vCPUs (Intel Xeon).", "r²SCAN relaxation in our DFT code (144 atoms): 265 s on 16 vCPUs (Intel Xeon).", "r²SCAN single point in our DFT code (144 atoms): 1,358 s on 16 vCPUs (Intel Xeon)."]}